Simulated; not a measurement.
{"formula": "RbTc3Br10", "space_group": "C2/m", "property": "electric field gradients and quadrupole couplings", "method": {"name": "r²SCAN+rVV10", "program": "dft", "known_error": "In our tests on 74 crystals, none a known magnet or with a U, 83 quadrupole couplings lay typically 10% from the measured ones, but small ones can be far off, and in four salts with nearly degenerate d orbitals Fe's Mössbauer splittings were mostly 1.6 to 3 times too large."}, "notes": ["The gradients are for atoms at rest. Vzz is the tensor's principal value of largest size. A coupling is the size of eQVzz/h, for the isotope's tabulated quadrupole moment Q (Stone, IAEA, INDC(NDS)-0833, 2021). A site's number counts its element's sites in the structure's order.", "The gradients are those of the magnetic state, whose order, uneven filling of the orbitals or slight distortion can give a site a gradient or an asymmetry that the structure's symmetry forbids. Where it makes a site's atoms differ, the largest is given. An NQR line leaves out the hyperfine field of that order, which would split it.", "The remaining notes are on the crystal's structure and ground state.", "Without a U, the gap in r²SCAN+rVV10 of a compound with moments on an open d shell can be several times too narrow.", "r²SCAN+rVV10 can choose the wrong magnetic order, or give one to a crystal that really has none."], "caution": "Some of these results are doubtful; see the notes after them.", "structure": {"cell": {"a": 14.544, "b": 10.947, "c": 10.134, "beta": 92.4}, "sites": [["Rb", "4g", 0, 0.2147, 0], ["Tc", "4i", 0.2354, 0, 0.8214], ["Tc", "8j", 0.2015, 0.3908, 0.3703], ["Br", "4i", 0.0708, 0, 0.7472], ["Br", "4i", 0.1579, 0, 0.0587], ["Br", "4i", 0.3576, 0, 0.4311], ["Br", "4i", 0.3742, 0, 0.9731], ["Br", "8j", 0.0442, 0.3459, 0.2952], ["Br", "8j", 0.1569, 0.161, 0.4953], ["Br", "8j", 0.2368, 0.2306, 0.8201]], "relaxed_in": "r²SCAN+rVV10", "starting_structure": "a guess, made by putting other elements into another crystal's structure, and relaxing or resizing it with learned potentials"}, "values": {"sites": {"Rb": {"Vzz_1e21_V_per_m2": 3.33, "asymmetry": 0.23, "isotope": "87Rb", "quadrupole_coupling_size_MHz": 10.7, "highest_NQR_line_MHz": 5.42}, "Tc1": {"Vzz_1e21_V_per_m2": -1.14, "asymmetry": 0.48, "isotope": "99Tc", "quadrupole_coupling_size_MHz": 3.56, "highest_NQR_line_MHz": 0.582}, "Tc2": {"Vzz_1e21_V_per_m2": 9.3, "asymmetry": 0.25, "isotope": "99Tc", "quadrupole_coupling_size_MHz": 29.0, "highest_NQR_line_MHz": 4.81}, "Br1": {"Vzz_1e21_V_per_m2": 34.8, "asymmetry": 0.19, "Vzz_axis": "towards a neighbouring Tc", "isotope": "79Br", "quadrupole_coupling_size_MHz": 260, "highest_NQR_line_MHz": 131}, "Br2": {"Vzz_1e21_V_per_m2": 36.1, "asymmetry": 0.22, "Vzz_axis": "towards a neighbouring Tc", "isotope": "79Br", "quadrupole_coupling_size_MHz": 269, "highest_NQR_line_MHz": 136}, "Br3": {"Vzz_1e21_V_per_m2": -44.8, "asymmetry": 0.57, "Vzz_axis": "at 90° to its shortest bond (to Tc)", "isotope": "79Br", "quadrupole_coupling_size_MHz": 335, "highest_NQR_line_MHz": 176}, "Br4": {"Vzz_1e21_V_per_m2": 34.2, "asymmetry": 0.26, "Vzz_axis": "towards a neighbouring Tc", "isotope": "79Br", "quadrupole_coupling_size_MHz": 256, "highest_NQR_line_MHz": 129}, "Br5": {"Vzz_1e21_V_per_m2": 34.0, "asymmetry": 0.02, "Vzz_axis": "towards a neighbouring Tc", "isotope": "79Br", "quadrupole_coupling_size_MHz": 254, "highest_NQR_line_MHz": 127}, "Br6": {"Vzz_1e21_V_per_m2": 28.3, "asymmetry": 0.94, "Vzz_axis": "towards a neighbouring Tc", "isotope": "79Br", "quadrupole_coupling_size_MHz": 211, "highest_NQR_line_MHz": 120}, "Br7": {"Vzz_1e21_V_per_m2": -38.7, "asymmetry": 0.59, "Vzz_axis": "at 90° to its shortest bond (to Tc)", "isotope": "79Br", "quadrupole_coupling_size_MHz": 289, "highest_NQR_line_MHz": 153}}}, "ground_state": {"method": "r²SCAN+rVV10", "program": "dft", "energy_above_hull_meV_per_atom": 45, "magnetic_order": "antiferromagnetic"}, "notes_on_the_results": {"notes": ["By Löwdin's projections, Br2's p orbital along the axis of Vzz holds 1.65 electrons, and the two across it 1.94 each on average; Br3's p orbital along the axis of Vzz holds 1.96 electrons, and the two across it 1.61 each on average; Br7's p orbital along the axis of Vzz holds 1.94 electrons, and the two across it 1.63 each on average. These counts move charge from anions to cations, so they compare only between sites with like neighbours, and to about 0.03 electron. In our tests such counts followed large changes of a gradient, but not always those of about 10%.", "Where the asymmetry is near 1, Vzz's sign and axis say little."]}, "run_times": {"this_property": ["r²SCAN+rVV10 single point with electric field gradients (28 atoms, 48 k-points, spin-polarised): 2.5 min on 16 vCPUs (Intel Xeon).", "r²SCAN+rVV10 single point (28 atoms, 48 k-points, spin-polarised): 4.8 min on 16 vCPUs (Intel Xeon).", "Together these used 2.0 vCPU-hours."]}}